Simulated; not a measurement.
{"formula": "DyOs2Si2", "space_group": "I4/mmm", "property": "optical response and colour of a metal", "method": {"name": "r²SCAN", "program": "our DFT code", "known_error": "In our tests on 21 metals, its reflectance near 633 nm missed the measured one by 4 percentage points in the median, but by 19 to 28 in copper, TiN and AuAl₂, and in an earlier test by 38 in VN."}, "notes": ["The spectrum is that of independent particles, without local fields or spin–orbit coupling. The free electrons' damping isn't calculated, but taken as 0.1 eV. The transitions between bands are smeared by 0.1 eV, and their lifetimes, which would smooth peaks and dips, are left out.", "A reflectance is a flat surface's at normal incidence, and the colour is that of its mirror reflection in daylight. They and ε are means over polarisations. The film is free-standing and has that mean ε, and the sunlight is AM1.5G. The sphere is far smaller than the wavelength, and a value for a range is a mean over photon energy.", "The 4f electrons of Dy are held in the core, so every transition from or to them is missing.", "The lowest plasmon is taken as the first energy at which ε₁ rises through zero with an ε₂ under 2, or under 5 if that zero is sharp. The strongest peak of energy loss can lie far higher. Over 8 eV ε₁ often grazes zero, so the plasmon can be many eV wide, and another zero could have counted. Its energy hasn't been tested against measurement.", "The remaining notes are on the crystal's structure and ground state.", "Dy is calculated as trivalent, with its 4f electrons held in the core, so their moment and levels are left out. Its PAW file is pslibrary's, regenerated with an added f projector that was set by agreement with VASP.", "The ground state's values with spin–orbit coupling are our DFT code's without it, plus the changes that VASP finds in r²SCAN, since our DFT code can't add it with our PAW files that hold 4f electrons in the core."], "values": {"unscreened_plasma_energy_of_free_electrons_eV": 4.85, "least_unscreened_plasma_energy_over_polarisations_eV": 4.41, "polarisation_of_plasmon_and_onset": "along c", "lowest_plasmon_eV": 21.07, "interband_onset_eV": null, "reflectance_percent": {"450 nm": 37, "550 nm": 37, "633 nm": 40, "650 nm": 44}, "permittivity_at_633_nm": {"ε1": 0.14, "ε2": 7.9}, "interband_ε2": {"0.5 eV": 47, "0.75 eV": 33, "1 eV": 23, "1.25 eV": 17, "1.5 eV": 12, "2 eV": 7.3, "3 eV": 11, "5 eV": 10}, "colour_CIELAB": {"L*": 67, "a*": 2, "b*": 1, "C*": 2}, "sunlight_absorbed_by_an_opaque_piece_percent": 47, "daylight_through_a_10_nm_film_percent": 45, "width_of_hyperbolic_range_eV": 0.0, "absorption_of_a_small_sphere_in_water_um2_per_um3": {"400 to 700 nm": 18, "700 to 1350 nm": 8.4}, "mean_interband_ε2_from_800_to_2500_nm": 25}, "structure": {"cell": {"a": 4.157, "c": 9.605}, "sites": [["Dy", "2a", 0, 0, 0], ["Os", "4d", 0, 0.5, 0.25], ["Si", "4e", 0, 0, 0.3711]], "relaxed_in": "r²SCAN", "starting_structure": "a calculated one from the Materials Project"}, "ground_state": {"method": "r²SCAN", "program": "our DFT code", "energy_above_hull_meV_per_atom": 0, "magnetic_order_without_4f_moments": "none"}, "notes_on_the_results": {"notes": ["The free electrons' plasma energy is 4.85 eV (4.4 across c and 5.6 along c). The plasmon is given for light polarised along c, where the crystal conducts best. That polarisation's ε₁ first rises through zero at 2.39 eV, but with an ε₂ of 6.0 that is too damped to count as a plasmon. The lowest zero that is sharp, or has little loss, is the plasmon at 21.07 eV.", "Up to 8 eV, the mean ε₂ of the transitions between bands has local peaks of 12 at 2.9 eV, 11 at 4.7 eV and 10 at 6.2 eV. For light polarised along c, the ε₂ of the transitions between bands is already over 1 at 0.3 eV, the lowest energy that is looked at, so no onset is given. A clear window, in which it stays under 1 just above the plasmon, is looked for only where the plasmon lies under 5 eV.", "At 633 nm, by axis, ε is 2.1 + 8.3i across c and −3.8 + 7.3i along c. Depending on the polarisation, it reflects 35% across c and 51% along c, a contrast of 17 points by the unrounded values.", "Between 0.5 and 5 eV, a small sphere of it in water absorbs with its most prominent peak at 1.95 eV, where its cross-section for each volume is 21 μm² per μm³ and ε is −3.9 + 7.3i for the polarisation that absorbs most. By 5 eV that cross-section has risen further, to 38. The sphere's plasmon needs ε₁ near −3.5 and a small ε₂.", "From 1.65 eV to 2.38 eV, ε₁ is negative for one polarisation and positive for another, and that is the widest of several such stretches. But to count as hyperbolic it has to be larger in size than ε₂ in both, and no such range is 0.05 eV wide. Within that stretch it comes nearest at 2.01 eV, where ε is 3.5 + 7.7i across c and −3.2 + 7.2i along c."]}, "run_times": {"this_property": ["Our DFT code, r²SCAN single point with independent-particle optics (5 atoms, 864 k-points, 41 empty bands): 1.9 min on 4 vCPUs (AMD EPYC)."]}}